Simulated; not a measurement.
{"formula": "K2Pd(IO3)6", "space_group": "R-3", "property": "electric field gradients and quadrupole couplings", "method": {"name": "r²SCAN", "program": "dft", "known_error": "In our tests on 74 crystals, 83 quadrupole couplings of various elements lay typically 10% from the measured ones, and within 25% four times in five, though small ones can be far off."}, "notes": ["The gradients are for atoms at rest. Vzz is the tensor's principal value of largest size. A coupling is the size of eQVzz/h, for the isotope's tabulated quadrupole moment Q (Stone, IAEA, INDC(NDS)-0833, 2021). A site's number counts its element's sites in the structure's order.", "Spin–orbit coupling is left out, which can move the gradients at and beside I. In our tests it moved some heavy elements' by next to nothing, and Bi's in Bi₂Se₃ by over half.", "The remaining notes are on the crystal's structure and ground state.", "In our tests on compounds of Rh, Ir, Pd, Pt or Au with oxygen or a halogen, the gap in r²SCAN was typically 30 to 50% narrower than HSE06's, which may itself be too wide."], "caution": "Some of these results are doubtful; see the notes after them.", "values": {"sites": {"K": {"Vzz_1e21_V_per_m2": 1.59, "asymmetry": 0.0, "isotope": "39K", "quadrupole_coupling_size_MHz": 2.32, "highest_NQR_line_MHz": 1.16}, "Pd": {"Vzz_1e21_V_per_m2": null}, "I": {"Vzz_1e21_V_per_m2": -55.7, "asymmetry": 0.32, "Vzz_axis": "at 55° to its shortest bond (to O)", "isotope": "127I", "quadrupole_coupling_size_MHz": 927, "highest_NQR_line_MHz": 273}, "O1": {"Vzz_1e21_V_per_m2": 14.1, "asymmetry": 0.08, "isotope": "17O", "quadrupole_coupling_size_MHz": 8.73, "highest_NQR_line_MHz": 2.62}, "O2": {"Vzz_1e21_V_per_m2": 15.4, "asymmetry": 0.24, "isotope": "17O", "quadrupole_coupling_size_MHz": 9.53, "highest_NQR_line_MHz": 2.83}, "O3": {"Vzz_1e21_V_per_m2": 14.0, "asymmetry": 0.88, "isotope": "17O", "quadrupole_coupling_size_MHz": 8.69, "highest_NQR_line_MHz": 2.34}}}, "structure": {"cell": {"a": 11.243, "c": 11.386}, "sites": [["K", "6c", 0, 0, 0.3234], ["Pd", "3a", 0, 0, 0], ["I", "18f", 0.0191, 0.4107, 0.7739], ["O", "18f", 0.0544, 0.5717, 0.3614], ["O", "18f", 0.0663, 0.5387, 0.1196], ["O", "18f", 0.0732, 0.9108, 0.1065]], "relaxed_in": "r²SCAN", "starting_structure": "a guess, made by putting other elements into another crystal's structure, and relaxing or resizing it with learned potentials"}, "ground_state": {"method": "r²SCAN", "program": "dft", "energy_above_hull_meV_per_atom": 0, "magnetic_order": "none"}, "notes_on_the_results": {"notes": ["In 10²¹ V/m², Vzz comes out as −1.54 (asymmetry 0.00) at Pd. That isn't given as a value, since it's what is left of large parts that cancel, on which our codes have disagreed.", "By Löwdin's projections, I's p orbital along the axis of Vzz holds 1.14 electrons, and the two across it 0.85 each on average. These counts move charge from anions to cations, so they compare only between sites with like neighbours, and to about 0.03 electron. In our tests such counts followed large changes of a gradient, but not always those of about 10%.", "Where the asymmetry is near 1, Vzz's sign and axis say little."]}, "run_times": {"this_property": ["r²SCAN single point with electric field gradients (27 atoms, 5×5×5 k-mesh): 7 s on 16 vCPUs (AMD EPYC).", "r²SCAN single point (27 atoms, 5×5×5 k-mesh): 25 s on 16 vCPUs (Intel Xeon).", "Together these used 8.5 vCPU-minutes."]}}